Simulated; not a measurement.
{"formula": "NaPr(SeO4)2", "space_group": "P-1", "property": "point defect", "of": {"defect": "Mg on Pr's site"}, "method": {"name": "HSE06 supercell at one k-point, with the atoms held where r²SCAN left them after a search in PBEsol, and corrected for its size", "program": "VASP 6.6.1, with our DFT code for the band gap and the permittivities, and pydefect 0.10.1 for the correction"}, "notes": ["Charges from +1 to −1 were calculated, in a supercell of 72 atoms whose images lie 9.7 Å apart. There, at one mean-value k-point, away from Γ, VASP relaxed twelve defect structures with PBEsol, and then, with r²SCAN, the best at each charge that the defect held. A relaxation stops, often at its first step in the second functional, once it is predicted to gain under 4 meV more in the first or 8 meV in the second, and that gain is counted. One that runs out of steps may have up to 50 meV left. The size correction (after Kumagai and Oba) uses a static permittivity of 6.9 to 9.5 by axis.", "This Mg has no valence electron left to give once the defect's charge is −1, so at +1 the further holes are on the host's atoms. Only the nearest neighbours are listed, so longer bonds may be left out.", "The remaining notes are on the crystal's structure and ground state.", "Pr is calculated as trivalent, with its 4f electrons held in the core, so their moment and levels are left out. Its PAW file is pslibrary's, regenerated with an added f projector that was set by agreement with VASP.", "Pr's filled 4f level can really lie above the anions' bands, and narrow the gap greatly.", "The gap in r²SCAN is usually too narrow, unless a real 4f level lies inside it."], "caution": "Some of these results are doubtful; see the notes after them.", "structure": {"cell": {"a": 6.611, "b": 7.158, "c": 7.382, "alpha": 80.85, "beta": 82.91, "gamma": 89.58}, "sites": [["Na", "2i", 0.0723, 0.1915, 0.2171], ["Pr", "2i", 0.3566, 0.694, 0.3009], ["Se", "2i", 0.1339, 0.3146, 0.7162], ["Se", "2i", 0.4274, 0.7856, 0.7883], ["O", "2i", 0.0058, 0.8534, 0.3381], ["O", "2i", 0.0327, 0.5161, 0.2613], ["O", "2i", 0.2575, 0.2443, 0.8932], ["O", "2i", 0.2725, 0.7972, 0.9784], ["O", "2i", 0.2859, 0.7865, 0.6201], ["O", "2i", 0.3213, 0.3871, 0.5481], ["O", "2i", 0.4096, 0.0356, 0.2593], ["O", "2i", 0.4358, 0.4052, 0.1812]], "relaxed_in": "r²SCAN", "starting_structure": "a calculated one from the Materials Project"}, "values": {"host_band_gap_eV": 5.78, "stable_charges": [1, -1], "transition_levels": [{"charges": "+1/-1", "above_valence_band_eV": 0.77, "below_conduction_band_eV": 5.01}]}, "ground_state": {"method": "r²SCAN", "program": "our DFT code", "energy_above_hull_meV_per_atom": 0, "magnetic_order_without_4f_moments": "none"}, "notes_on_the_results": {"notes": ["VASP then ran HSE06 on three of the defect's structures and on the perfect cell, with the atoms held. Those are the states that were stable in r²SCAN or might become so, and the hybrid hasn't tested any other charge. The valence-band top is the perfect cell's highest level, moved by r²SCAN's step from its k-point to the true top, and the gap of 5.8 eV is HSE06's by our DFT code. The 4f electrons of Pr are held in the core, so any band edge, level or trapping that they would bring is left out.", "As the Fermi level rises through the gap, the defect's charge goes from +1 to −1. (+1/−1) lies 0.77 eV above the valence-band top and 5.01 eV below the conduction-band bottom. It takes more than one electron at once (negative U), and there the charge 0 lies 0.24 eV higher.", "Counting from the valence-band top, the study from r²SCAN's energies, in the same gap, has (+1/−1) at 0.89 eV.", "At a charge of −1, it has 5 O at 2.06 to 2.31 Å, where Pr had 9 O at 2.40 to 2.77 Å (of which 4 O are now 3.05 to 3.17 Å away), and lies 0.7 Å off the site. At a charge of +1, it has 5 O at 2.00 to 2.29 Å, where Pr had 9 O at 2.40 to 2.77 Å (of which 4 O are now 2.85 to 3.54 Å away), and lies 0.9 Å off the site, and 3 O atoms have moved 0.8 to 1.0 Å off their sites, and two O have formed a bond of 1.37 Å.", "At a charge of 0, HSE06 leaves a force of 1.2 eV/Å, net of any in the perfect cell, on an atom of a localised state that misses being stable by 0.24 eV, so that state might gain up to some tenths of an eV by relaxing.", "A real Pr ion may take a hole itself, and turn tetravalent, so a state or level that has holes on other atoms may not be real. Not every starting structure settled in the search for a distortion that traps a hole at a charge of −1, so a lower state at a charge of 0 may have been missed.", "HSE06 often makes so wide a gap too narrow, by a few tenths of an eV or, in the widest, by over 2 eV, so levels may lie further from one edge or both than is given, and one just inside the true gap may be missed."], "on_the_method": {"known_error": "Only two deep acceptors' levels were checked, which were 0.06 and 0.13 eV deeper than measured."}}, "run_times": {"this_property": ["Our DFT code, r²SCAN single point (24 atoms, 36 k-points): 24 s on 4 vCPUs (AMD EPYC).", "Our DFT code, HSE06 single point (24 atoms, 16 k-points): 1.8 min on 16 vCPUs (AMD EPYC).", "Our DFT code, r²SCAN single point with band energies (24 atoms, 60 k-points, bands at 4 k-points): 10 s on 16 vCPUs (AMD EPYC).", "Our DFT code, r²SCAN DFPT Γ-point phonons, permittivity and Born charges with their ground state (24 atoms, 36 k-points, 4×4×4 k-mesh for the field's response in a reduced basis): 30 min on 16 vCPUs (AMD EPYC).", "pydefect, finite-size charge corrections, 29 runs: 2 to 5 s each on 4 vCPUs (AMD EPYC), summing to 78 s.", "Its runs, timed or not, include those on the perfect crystal, and the semilocal search for the defect's structures."]}}